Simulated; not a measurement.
{"material": "amorphous SiO₂/largely crystalline HfO₂ with an oxide layer of 50% Li and 50% Mg", "family": "dipole layers between amorphous silica and largely crystalline hafnia", "design": {"dopant": "Li", "codopant": "Mg", "share": 50}, "added_cations_1e14_per_cm2": {"Li": 3.63, "Mg": 3.63}, "method": "Learned potentials made this structure. NEP89 quenched the two films, and PET-MAD relaxed them, and then, with every mass set to 25 u, melted the middle of the stack at 5000 K, held it at 3200 K for 4.5 ps, cooled it to 1400 K in 9 ps and then to 100 K, and relaxed it. r²SCAN at 500 eV (PAW, Γ point, dipole correction) then relaxed it for up to 12 steps, towards 0.12 eV/Å. Atoms tagged 0 stayed where the potentials put them, and those tagged 2 moved as one body. The undoped stacks' and crystalline oxides' values were calculated beforehand in the DFT code, with the same PAW files. A threshold shift is the vacuum step of a blank, which is the same stack with a layer of HfO₂, less this stack's.", "check_against_measurements": "This method missed its check: for six elements, differences between mean shifts were 0.32 V off, where 0.25 was allowed and predicting no change gives 0.44. That supports a large change's direction, and not its size. The other quantities are unchecked. No measured shift was compared for Li.", "limits": "There is no silicon channel, gate metal or fixed charge, and the layer was put at the interface by hand. The potentials have no explicit long-range electrostatics. PET-MAD's energies favour large dipoles more than r²SCAN's do, so it probably exaggerates differences between layers. The slab's free faces can set its gap. The melt's height is fixed by an assumed volume for each oxide, which the added thickness mostly repeats.", "note": "This is one small glass. Its step scatters from glass to glass by 0.6 to 1.2 V, depending on the layer, so only the mean of many is a prediction. A state's shares are as the DFT code divides it among the atoms, and another division would give other shares.", "zero_of_the_shifts": "The blank only adds HfO₂ to HfO₂, which should shift nothing, yet its vacuum step lies 0.26 ± 0.05 V from that of the stack with no layer, for an unknown cause. So the zero of these shifts is unsure by about that much, and those from the blank were mostly more negative than the measured ones.", "threshold_shift_of_all_cells_V": {"mean": -0.678, "standard_error": 0.085, "cells": 128, "mean_from_the_stack_with_no_layer": -0.414}, "r2SCAN": {"vacuum_step_hafnia_less_silica_eV": -1.198, "slab_gap_eV": 3.627, "highest_filled_state_shares": {"Si": 0.04, "O": 0.94, "Hf": 0.01, "Mg": 0.01, "Li": 0.0}, "lowest_empty_state_shares": {"Si": 0.0, "O": 0.43, "Hf": 0.57, "Mg": 0.0, "Li": 0.0}, "threshold_shift_V": 0.577, "largest_force_left_eV_per_angstrom": 0.287, "dopants": {"Li": {"effective_coordination_number": 3.24, "oxygen_bond_angstrom": 2.003, "share_of_its_oxygens_on_Si": 0.54, "share_of_its_oxygens_on_Hf": 0.54}, "Mg": {"effective_coordination_number": 4.1, "oxygen_bond_angstrom": 2.0, "share_of_its_oxygens_on_Si": 0.8, "share_of_its_oxygens_on_Hf": 0.47}}, "Si_O_Si_bridges": 39, "oxygens_on_one_Si": 18, "O_O_bonds": 0}, "structure_from_the_learned_potentials": {"cell_angstrom": [10.5, 10.5, 28.0], "elements": "Si O O Si Si O O O O Si O O O Si O Si O Si O O O O Si O Si Si Si Si O O Si O O O Si Si Si Si O O O O Si O O O Si O O O O O O O O Si O O O O O O O O O Si O Si O Si O Si O O O Hf O O Hf O Hf Hf Hf O O Hf Hf O Hf O O O Hf O Hf O O O O O Hf Hf O O Hf O Hf O O O O O O Hf Hf O O Hf O O O O O Hf O Hf O O O Hf O Hf O O O Hf Hf O O Hf O O O O O O Mg Mg Li Li O O O O Li Mg Li Mg", "tags": "01111010111010101101110001110011001101001000010100111111110111100010000121221121212121122221121111212221221111211112212212112222221221121211212111111111111111", "positions_angstrom": [[6.169, 8.598, 8.555], [0.928, 2.911, 11.856], [10.319, 3.256, 9.593], [8.222, 1.27, 11.598], [10.097, 3.422, 12.639], [3.147, 6.063, 6.796], [3.718, 6.668, 11.124], [7.966, 6.501, 6.052], [5.302, 8.208, 9.845], [6.385, 5.941, 14.089], [3.454, 2.117, 17.732], [3.481, 0.656, 8.216], [5.254, 9.618, 14.9], [1.668, 5.991, 7.486], [7.59, 10.459, 12.247], [1.436, 3.488, 6.187], [3.573, 9.206, 11.753], [4.013, 9.069, 15.811], [7.749, 8.847, 8.746], [0.305, 0.892, 15.574], [5.022, 1.184, 10.235], [10.363, 3.753, 14.177], [9.06, 3.06, 6.532], [9.16, 4.525, 7.177], [2.323, 1.757, 8.403], [8.513, 6.026, 11.935], [3.593, 2.047, 13.645], [2.173, 6.482, 10.542], [2.502, 4.258, 5.174], [5.231, 5.897, 5.396], [8.685, 7.743, 9.52], [9.23, 2.018, 12.668], [0.892, 1.212, 8.925], [1.892, 6.64, 8.966], [4.643, 8.105, 11.321], [1.255, 3.486, 10.377], [6.396, 6.218, 6.54], [10.435, 8.272, 11.824], [6.425, 4.864, 7.477], [9.197, 1.808, 7.566], [2.455, 1.026, 13.114], [5.918, 7.503, 7.395], [6.14, 3.351, 6.9], [2.119, 2.193, 6.851], [5.834, 2.175, 7.97], [4.927, 3.806, 11.006], [3.899, 4.96, 5.823], [0.415, 9.518, 12.669], [10.445, 3.09, 5.592], [4.702, 3.563, 6.151], [9.741, 6.024, 15.27], [2.583, 9.504, 15.16], [1.272, 7.393, 11.484], [9.456, 4.694, 11.85], [5.871, 8.112, 12.364], [5.496, 2.39, 11.3], [4.921, 1.683, 12.69], [8.984, 0.98, 10.168], [7.493, 2.953, 6.017], [3.859, 1.653, 15.218], [9.374, 7.264, 12.587], [9.791, 8.576, 10.347], [4.061, 7.662, 16.547], [9.209, 6.753, 8.384], [0.376, 6.528, 6.565], [5.028, 0.92, 8.634], [6.769, 4.89, 15.258], [9.854, 1.72, 9.048], [5.696, 10.062, 8.134], [9.309, 6.097, 6.935], [1.32, 4.409, 7.546], [0.407, 4.894, 15.259], [7.307, 10.061, 21.009], [3.369, 3.628, 13.56], [2.053, 2.325, 22.774], [5.557, 3.697, 21.299], [9.002, 0.978, 18.103], [5.668, 6.502, 18.599], [3.809, 6.28, 22.402], [10.179, 8.81, 16.737], [2.057, 3.695, 21.301], [3.73, 3.971, 18.455], [9.056, 8.947, 21.302], [7.533, 9.14, 16.997], [5.559, 5.135, 22.825], [7.132, 8.063, 18.592], [0.313, 8.319, 18.55], [7.305, 7.535, 20.817], [0.309, 6.282, 22.402], [0.304, 7.534, 20.817], [9.056, 7.576, 22.775], [2.784, 5.779, 18.482], [8.973, 0.14, 16.224], [5.558, 10.385, 22.824], [0.274, 4.57, 18.532], [6.997, 7.37, 14.634], [5.634, 3.79, 19.125], [1.73, 0.389, 18.172], [2.054, 7.575, 22.777], [4.816, 5.897, 13.784], [2.056, 8.946, 21.303], [7.308, 6.282, 22.401], [3.801, 7.534, 20.818], [5.85, 1.092, 18.358], [0.307, 1.032, 22.399], [0.307, 10.06, 21.011], [8.746, 7.585, 15.826], [1.855, 3.55, 19.245], [7.417, 1.118, 15.472], [9.109, 3.659, 19.21], [0.303, 2.284, 20.815], [0.404, 4.031, 16.674], [5.332, 9.026, 19.18], [6.85, 9.272, 13.688], [7.547, 2.164, 18.688], [9.057, 10.385, 22.825], [3.8, 2.284, 20.816], [2.15, 0.815, 16.302], [0.308, 4.811, 21.012], [2.057, 10.384, 22.826], [4.046, 10.196, 17.023], [5.554, 2.327, 22.77], [4.517, 4.584, 16.728], [3.993, 0.522, 18.841], [2.06, 5.134, 22.826], [3.807, 1.033, 22.4], [9.054, 2.327, 22.771], [3.807, 4.81, 21.011], [5.554, 7.576, 22.773], [9.057, 3.698, 21.299], [8.654, 9.273, 14.617], [7.308, 1.033, 22.398], [3.806, 10.06, 21.012], [7.839, 6.552, 17.374], [1.865, 4.931, 10.822], [5.556, 8.948, 21.3], [3.843, 7.382, 18.583], [7.302, 2.286, 20.814], [2.253, 8.636, 19.167], [6.433, 5.019, 17.274], [9.058, 5.135, 22.825], [8.991, 8.754, 19.252], [7.308, 4.812, 21.009], [0.045, 6.469, 18.24], [7.107, 2.386, 11.289], [7.243, 5.542, 12.774], [5.573, 0.916, 16.132], [4.046, 4.919, 12.219], [7.725, 3.079, 15.304], [3.659, 0.508, 11.491], [7.436, 3.338, 17.157], [2.556, 2.848, 9.587], [7.986, 6.669, 10.537], [1.805, 5.537, 14.964], [0.289, 1.248, 19.114], [2.29, 9.566, 13.173], [0.326, 0.796, 13.462], [3.588, 4.982, 15.035]]}, "structure_after_r2SCAN": {"cell_angstrom": [10.5, 10.5, 28.0], "elements": "Si O O Si Si O O O O Si O O O Si O Si O Si O O O O Si O Si Si Si Si O O Si O O O Si Si Si Si O O O O Si O O O Si O O O O O O O O Si O O O O O O O O O Si O Si O Si O Si O O O Hf O O Hf O Hf Hf Hf O O Hf Hf O Hf O O O Hf O Hf O O O O O Hf Hf O O Hf O Hf O O O O O O Hf Hf O O Hf O O O O O Hf O Hf O O O Hf O Hf O O O Hf Hf O O Hf O O O O O O Mg Mg Li Li O O O O Li Mg Li Mg", "tags": "01111010111010101101110001110011001101001000010100111111110111100010000121221121212121122221121111212221221111211112212212112222221221121211212111111111111111", "positions_angstrom": [[6.169, 8.598, 8.555], [0.918, 2.842, 11.816], [10.305, 3.263, 9.572], [8.206, 1.174, 11.591], [10.085, 3.317, 12.627], [3.147, 6.063, 6.796], [3.715, 6.619, 11.104], [7.966, 6.501, 6.052], [5.311, 8.176, 9.836], [6.248, 5.868, 14.006], [3.206, 1.617, 17.848], [3.481, 0.656, 8.216], [5.107, 9.33, 14.917], [1.668, 5.991, 7.486], [7.609, 10.334, 12.2], [1.436, 3.488, 6.187], [3.518, 9.146, 11.668], [3.876, 8.74, 15.782], [7.749, 8.847, 8.746], [0.213, 0.708, 15.396], [5.007, 1.138, 10.244], [10.429, 3.578, 14.159], [9.06, 3.06, 6.532], [9.16, 4.525, 7.177], [2.323, 1.757, 8.403], [8.454, 5.929, 11.913], [3.55, 1.876, 13.704], [2.172, 6.464, 10.542], [2.502, 4.258, 5.174], [5.231, 5.897, 5.396], [8.65, 7.712, 9.526], [9.23, 1.909, 12.655], [0.892, 1.212, 8.925], [1.892, 6.64, 8.966], [4.634, 8.063, 11.304], [1.24, 3.47, 10.36], [6.396, 6.218, 6.54], [10.385, 8.182, 11.838], [6.425, 4.864, 7.477], [9.197, 1.808, 7.566], [2.41, 0.882, 13.122], [5.918, 7.503, 7.395], [6.14, 3.351, 6.9], [2.119, 2.193, 6.851], [5.834, 2.175, 7.97], [4.87, 3.706, 11.099], [3.899, 4.96, 5.823], [0.355, 9.433, 12.674], [10.445, 3.09, 5.592], [4.702, 3.563, 6.151], [9.632, 5.776, 15.199], [2.457, 9.216, 15.117], [1.255, 7.344, 11.498], [9.384, 4.578, 11.875], [5.823, 8.106, 12.377], [5.462, 2.295, 11.365], [4.888, 1.538, 12.736], [8.968, 0.971, 10.147], [7.493, 2.953, 6.017], [3.788, 1.391, 15.259], [9.354, 7.129, 12.573], [9.752, 8.52, 10.372], [3.912, 7.309, 16.49], [9.209, 6.753, 8.384], [0.376, 6.528, 6.565], [5.028, 0.92, 8.634], [6.566, 4.749, 15.157], [9.854, 1.72, 9.048], [5.696, 10.062, 8.134], [9.309, 6.097, 6.935], [1.32, 4.409, 7.546], [0.383, 4.75, 15.238], [7.286, 9.73, 20.954], [3.335, 3.461, 13.643], [2.033, 1.994, 22.72], [5.537, 3.366, 21.245], [8.854, 0.788, 17.918], [5.584, 6.223, 18.508], [3.788, 5.949, 22.348], [10.025, 8.613, 16.581], [2.036, 3.364, 21.247], [3.642, 3.533, 18.398], [9.036, 8.616, 21.247], [7.442, 8.852, 16.944], [5.539, 4.804, 22.771], [7.12, 7.757, 18.517], [0.298, 8.386, 18.396], [7.285, 7.204, 20.763], [0.288, 5.951, 22.348], [0.283, 7.203, 20.763], [9.036, 7.246, 22.72], [2.695, 5.399, 18.494], [8.952, -0.106, 16.07], [5.538, 10.054, 22.77], [0.331, 4.557, 18.517], [6.884, 7.248, 14.613], [5.576, 3.455, 19.054], [1.138, -0.154, 17.888], [2.033, 7.244, 22.722], [4.673, 5.835, 13.731], [2.035, 8.615, 21.249], [7.288, 5.951, 22.347], [3.781, 7.203, 20.764], [5.843, 0.818, 18.241], [0.286, 0.702, 22.345], [0.286, 9.729, 20.957], [8.636, 7.328, 15.749], [1.751, 3.248, 19.193], [7.231, 0.647, 15.175], [9.11, 3.438, 19.115], [0.282, 1.952, 20.761], [0.426, 3.936, 16.681], [5.308, 8.737, 19.127], [6.817, 9.275, 13.737], [7.529, 2.02, 18.596], [9.036, 10.054, 22.771], [3.78, 1.952, 20.761], [1.998, 0.468, 16.248], [0.288, 4.48, 20.958], [2.037, 10.053, 22.771], [3.87, 9.827, 17.042], [5.534, 1.996, 22.716], [4.38, 4.226, 16.704], [4.135, 0.102, 18.842], [2.039, 4.803, 22.772], [3.787, 0.702, 22.346], [9.033, 1.996, 22.716], [3.786, 4.479, 20.957], [5.534, 7.245, 22.719], [9.036, 3.366, 21.245], [8.627, 9.028, 14.528], [7.287, 0.702, 22.344], [3.786, 9.728, 20.957], [7.795, 6.238, 17.329], [1.85, 4.908, 10.843], [5.536, 8.616, 21.246], [3.736, 7.024, 18.538], [7.282, 1.955, 20.76], [2.295, 8.421, 19.121], [6.317, 4.757, 17.162], [9.037, 4.804, 22.771], [8.952, 8.5, 19.183], [7.287, 4.481, 20.955], [0.191, 6.454, 18.102], [7.072, 2.295, 11.366], [7.145, 5.475, 12.716], [5.469, 0.556, 16.086], [3.87, 4.799, 12.232], [7.403, 2.802, 15.084], [3.611, 0.437, 11.473], [7.281, 3.041, 16.962], [2.55, 2.866, 9.564], [7.959, 6.594, 10.509], [1.743, 5.466, 14.924], [0.2, 1.248, 18.904], [2.242, 9.41, 13.115], [0.351, 0.72, 13.377], [3.516, 4.887, 15.046]]}, "run_times": ["melt and quench of 2 cells with the learned potential PET-MAD, 64 runs (158 atoms): 2,810 to 4,881 s each on 4 vCPUs (AMD EPYC, Intel Xeon).", "r²SCAN relaxation, 128 runs (158 atoms): 86 to 916 s each on 16 vCPUs (AMD EPYC, Intel Xeon).", "HSE06 single point, 4 runs (158 atoms): 367 to 1,049 s each on 16 vCPUs (AMD EPYC, Intel Xeon)."]}